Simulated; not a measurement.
{"formula": "Ba3Er4O9", "space_group": "R32", "property": "dielectric response", "method": {"name": "r²SCAN perturbation theory, at 0 K", "program": "our DFT code", "known_error": "In our tests against measurements, in r²SCAN, electronic permittivities of main-group and closed-shell compounds were typically 4% too high (65 crystals); in oxides with 4f in the core, three electronic ones were within 7%."}, "notes": ["The indices and the reflectance, at normal incidence, hold well below the gap and above the vibrations, and the polarisability is by Clausius and Mossotti's relation. A single permittivity is a mean over directions, and the single index and the reflectance follow from the mean electronic permittivity. The principal indices are listed lowest first, and the birefringence is their spread.", "Tensors have x along a and y in the plane of a and b, and a Born tensor is that of the atom at its site's listed position, with a row for each direction of the field. An element's sites are numbered in the structure's order.", "The listed frequencies are harmonic, at Γ and transverse, with each degenerate set given once. Stability away from Γ wasn't calculated.", "The remaining notes are on the crystal's structure and ground state.", "A measured crystal that otherwise matches it is reported with a distortion to a lower symmetry, which the calculated one lacks.", "Er is calculated as trivalent, with its 4f electrons held in the core, so their moment and levels are left out. Its PAW file is pslibrary's, regenerated with an added f projector that was set by agreement with VASP.", "The gap in r²SCAN is usually too narrow, but the 4f levels that are left out, above all Pr's and Tb's, can really lie inside a wide gap, and make the real one narrower still."], "caution": "Some of these results are doubtful; see the notes after them.", "values": {"static_permittivity": null, "electronic_permittivity": 3.92, "ionic_permittivity": null, "refractive_index": 1.98, "principal_refractive_indices": [1.969, 1.969, 2.001], "birefringence": 0.032, "reflectance_below_the_gap": 0.108, "electronic_polarisability_Å3_per_formula_unit": 31.2, "static_permittivity_tensor": null, "electronic_permittivity_tensor": [[3.88, 0, 0], [0, 3.88, 0], [0, 0, 4.01]], "born_charges_e": [{"site": "Ba1", "mean": 2.73, "tensor": [[2.93, 0, 0], [0, 2.93, 0], [0, 0, 2.34]]}, {"site": "Ba2", "mean": 2.68, "tensor": [[2.82, -0.01, 0], [0.01, 2.82, 0], [0, 0, 2.39]]}, {"site": "Er1", "mean": 3.36, "tensor": [[3.12, 0.01, 0], [-0.01, 3.12, 0], [0, 0, 3.85]]}, {"site": "Er2", "mean": 3.9, "tensor": [[3.69, -0.05, 0], [0.05, 3.69, 0], [0, 0, 4.3]]}, {"site": "O1", "mean": -2.62, "tensor": [[-2.16, 0, 0], [0, -3.08, -0.39], [0, -0.56, -2.63]]}, {"site": "O2", "mean": -2.46, "tensor": [[-2.63, -0.48, 0.51], [-0.49, -2.15, 0.15], [0.5, 0.06, -2.59]]}], "infrared_active_frequencies_cm-1": [21, 75, 79, 100, 105, 121, 132, 137, 163, 190, 191, 207, 225, 249, 276, 326, 341, 401, 453, 502, 512, 562, 685], "permittivity_that_each_adds": null, "other_optical_frequencies_cm-1": [107, 130, 175, 192, 225, 402, 625], "highest_polar_longitudinal_frequency_cm-1": 686}, "structure": {"cell": {"a": 6.041, "c": 25.128}, "sites": [["Ba", "3a", 0, 0, 0], ["Ba", "6c", 0, 0, 0.4177], ["Er", "6c", 0, 0, 0.1569], ["Er", "6c", 0, 0, 0.2819], ["O", "9d", 0.5569, 0, 0], ["O", "18f", 0.0132, 0.4536, 0.4438]], "relaxed_in": "r²SCAN", "starting_structure": "a measured one from the Crystallography Open Database"}, "ground_state": {"method": "r²SCAN", "program": "our DFT code", "energy_above_hull_meV_per_atom": 11, "magnetic_order_without_4f_moments": "none"}, "notes_on_the_results": {"notes": ["The static permittivity is too unsure to count as a result. It rests on a polar vibration so soft, at 21 cm⁻¹, that a small error in the forces would change it by more than a fifth. As calculated, the static permittivity would be 20.4 in the plane of a and b and 76.7 along c, with a mean of 39.2. The polar vibrations' mean frequency, weighted by what each adds and taken over inverse squares, is only roughly 28 cm⁻¹.", "The lowest optical vibration's kinetic energy is 81% Ba and 12% O, and the highest one's 99% O.", "The remaining notes are on the crystal's structure and ground state.", "The crystal's relaxation began in space group R3 with 16 atoms in the primitive cell, and ended within 0.03 Å of the higher symmetry of space group R32."]}, "run_times": {"this_property": ["Our DFT code, r²SCAN DFPT Γ-point phonons, permittivity and Born charges with their ground state (16 atoms, 49 k-points, 64-point k-mesh for the field's response in a reduced basis): 10 min on 16 vCPUs (Intel Xeon)."]}}